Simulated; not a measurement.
{"material": "amorphous Al₂Ti₂O₇ on SiGe", "family": "amorphous insulators on silicon, germanium and other cubic channels", "design": {"channel": "SiGe", "host": "Al", "guest": "Ti", "share": 0.5, "nitrogen": 0}, "what": "one cell of amorphous Al₂Ti₂O₇", "formula": "Al20Ti20O70", "method": "Quenched from the melt with the learned potential PET-MAD, which also gave the vibrations, and relaxed with its cell in r²SCAN (our DFT code). The gap with vibrations is from one snapshot, so its difference from the gap at rest is noisy. A gap is at Γ. It passes over one filled level for every 20 anions, and up to as many empty ones that are spread over fewer than ten atoms. The optical permittivity is from r²SCAN in VASP.", "check_against_measurements": {"summary": "This method failed its check, against internal photoemission from one group on 12 channels and photoemission from seven groups on silicon. Between channels, a change in the insulator's conduction edge over the channel's valence edge was 0.68 eV off (root mean square), where 0.5 was allowed and predicting no change gives 0.70. A change of insulator was 0.69 eV off for electrons, against 0.64, and 0.87 for holes, against 0.92. Without silica, both were about twice as far off as predicting no change. Against internal photoemission, the conduction edges of insulators other than silica lay 0.5 eV too low on silicon, on average, and 0.5 eV too high on germanium. Barriers for holes were 0.7 eV too high on average, and Al₂O₃'s and HfO₂'s on silicon 0.9 to 2.3 eV too high. Nine of the alloy channels weren't compared, SiGe among them. The channel's gap, which the barrier for electrons subtracts, is unchecked, as are the density, the permittivity and the bonds.", "properties": {}}, "caveats": ["By our own rule, a cell is partly crystallised if its cations' strongest Bragg peak is over half a perfect crystal's. Glassy ones have 0.15 to 0.4 of it, and some lie between.", "The hybrid's gaps of these glasses can miss those of real films by about 2 eV either way. Silica's is 9.9 eV against a measured 8.9 (Afanas'ev and Stesmans, 2000)."], "quench_ps": 14.1, "partly_crystallised": false, "density_g_cm3": 2.952, "optical_permittivity_zz": 3.323, "gap_ev": {"r2scan": 3.294, "hse06": 4.589, "dielectric_dependent_pbe0": 5.888, "dielectric_dependent_pbe0_with_vibrations": 5.588}, "cations": {"Al": {"anions_around": 4.3, "median_bond_angstrom": 1.789}, "Ti": {"anions_around": 5.25, "median_bond_angstrom": 1.921}}, "largest_force_left_ev_angstrom": 0.033, "structure_from_learned_potential": {"lattice_angstrom": [[11.378, 0.0, 0.0], [0.0, 11.378, 0.0], [0.0, 0.0, 11.378]], "sites_fractional": [["Ti", 0.0282, 0.6993, 0.5941], ["O", 0.667, 0.0329, 0.2623], ["O", 0.3562, 0.686, 0.0253], ["Ti", 0.198, 0.6588, 0.1008], ["Al", 0.7869, 0.6938, 0.7589], ["Ti", 0.0686, 0.7777, 0.8573], ["O", 0.9914, 0.5395, 0.5665], ["Al", 0.1689, 0.4239, 0.7853], ["Al", 0.5654, 0.6788, 0.2763], ["O", 0.5145, 0.5405, 0.8804], ["Al", 0.2654, 0.4058, 0.2582], ["O", 0.1101, 0.9338, 0.3243], ["O", 0.3764, 0.7822, 0.5319], ["Al", 0.7174, 0.5483, 0.5151], ["Al", 0.1664, 0.2346, 0.0274], ["Al", 0.5433, 0.3135, 0.6341], ["O", 0.9463, 0.7201, 0.7323], ["O", 0.8308, 0.6465, 0.1298], ["Al", 0.851, 0.2011, 0.7521], ["O", 0.617, 0.568, 0.3855], ["O", 0.5883, 0.6233, 0.1357], ["O", 0.8331, 0.2834, 0.8855], ["O", 0.8297, 0.3252, 0.6548], ["Ti", 0.2454, 0.0105, 0.9638], ["O", 0.9249, 0.9775, 0.1119], ["O", 0.4072, 0.3581, 0.6959], ["Al", 0.6407, 0.8916, 0.2085], ["O", 0.5999, 0.3175, 0.7898], ["O", 0.815, 0.44, 0.4552], ["O", 0.2812, 0.0294, 0.5633], ["O", 0.0044, 0.4498, 0.7916], ["O", 0.011, 0.31, 0.4887], ["O", 0.669, 0.7922, 0.3266], ["O", 0.4347, 0.3161, 0.4914], ["Ti", 0.4557, 0.3999, 0.8505], ["Ti", 0.3051, 0.6697, 0.636], ["O", 0.8906, 0.8232, 0.2845], ["O", 0.1847, 0.313, 0.6614], ["O", 0.1492, 0.0732, 0.0756], ["O", 0.9722, 0.8023, 0.4837], ["Al", 0.0058, 0.1016, 0.1365], ["O", 0.6379, 0.2043, 0.5639], ["O", 0.7561, 0.081, 0.7425], ["O", 0.17, 0.707, 0.4181], ["Ti", 0.0494, 0.794, 0.3268], ["Ti", 0.4109, 0.9525, 0.5295], ["O", 0.4207, 0.39, 0.2894], ["O", 0.4636, 0.1658, 0.1837], ["Ti", 0.8767, 0.83, 0.1001], ["O", 0.9911, 0.51, 0.3023], ["Al", 0.9685, 0.1807, 0.4103], ["O", 0.3304, 0.9236, 0.3759], ["O", 0.0495, 0.7054, 0.1726], ["Al", 0.3777, 0.6128, 0.8935], ["O", 0.7402, 0.6641, 0.8993], ["O", 0.7239, 0.8577, 0.0865], ["Ti", 0.7978, 0.8203, 0.4246], ["O", 0.2846, 0.165, 0.3539], ["O", 0.2178, 0.5251, 0.6618], ["O", 0.1346, 0.3305, 0.9095], ["O", 0.2169, 0.5264, 0.1741], ["O", 0.0072, 0.2347, 0.0518], ["O", 0.2599, 0.2992, 0.1374], ["Al", 0.9584, 0.5696, 0.1694], ["O", 0.7254, 0.8253, 0.7103], ["O", 0.3713, 0.7004, 0.7677], ["O", 0.1591, 0.7496, 0.6682], ["O", 0.2265, 0.4094, 0.4139], ["O", 0.5015, 0.8268, 0.2046], ["Al", 0.6192, 0.1624, 0.1902], ["Ti", 0.7066, 0.5963, 0.0364], ["Ti", 0.436, 0.2187, 0.3541], ["Ti", 0.204, 0.0403, 0.4134], ["O", 0.265, 0.7767, 0.2027], ["O", 0.301, 0.4757, 0.8695], ["Al", 0.8983, 0.465, 0.6805], ["Ti", 0.6749, 0.3034, 0.9473], ["O", 0.6823, 0.1905, 0.0575], ["Al", 0.3874, 0.8118, 0.1087], ["O", 0.7736, 0.6925, 0.5012], ["Al", 0.0738, 0.2194, 0.6107], ["O", 0.8161, 0.1867, 0.4371], ["O", 0.616, 0.2384, 0.329], ["O", 0.4912, 0.3191, 0.9894], ["Al", 0.9703, 0.4512, 0.4363], ["Ti", 0.6845, 0.9655, 0.6641], ["O", 0.9514, 0.8054, 0.953], ["Al", 0.7532, 0.3111, 0.519], ["O", 0.7328, 0.9622, 0.4978], ["O", 0.3034, 0.1683, 0.9561], ["O", 0.4956, 0.0762, 0.4334], ["O", 0.6168, 0.4259, 0.5474], ["O", 0.5239, 0.9673, 0.6436], ["O", 0.421, 0.6398, 0.3333], ["O", 0.7134, 0.4343, 0.0189], ["Ti", 0.6617, 0.1069, 0.4273], ["O", 0.0741, 0.1033, 0.5018], ["O", 0.9743, 0.4765, 0.0467], ["O", 0.9958, 0.1718, 0.7282], ["Ti", 0.4837, 0.4813, 0.4197], ["Ti", 0.2872, 0.4033, 0.5627], ["Al", 0.3905, 0.2378, 0.0701], ["O", 0.7753, 0.5603, 0.6748], ["O", 0.3928, 0.5423, 0.5379], ["O", 0.1588, 0.9133, 0.8714], ["Ti", 0.3132, 0.758, 0.3685], ["O", 0.0187, 0.1536, 0.2756], ["O", 0.3644, 0.9347, 0.0241], ["O", 0.1441, 0.6671, 0.9419], ["Ti", 0.9735, 0.361, 0.9459]]}, "structure_after_r2scan": {"lattice_angstrom": [[11.633, -0.094, -0.169], [-0.094, 11.359, -0.258], [-0.169, -0.258, 11.148]], "sites_fractional": [["Ti", 0.0205, 0.7042, 0.5887], ["O", 0.6635, 0.0326, 0.2598], ["O", 0.3507, 0.6864, 0.0337], ["Ti", 0.1959, 0.6518, 0.1016], ["Al", 0.7895, 0.6954, 0.7614], ["Ti", 0.0655, 0.7667, 0.8589], ["O", 0.9891, 0.5418, 0.5647], ["Al", 0.1741, 0.427, 0.7887], ["Al", 0.5614, 0.6818, 0.2811], ["O", 0.5189, 0.5446, 0.8957], ["Al", 0.2728, 0.4054, 0.2583], ["O", 0.1131, 0.9417, 0.3177], ["O", 0.3657, 0.7874, 0.5435], ["Al", 0.7221, 0.5499, 0.5098], ["Al", 0.1674, 0.2328, 0.0218], ["Al", 0.5467, 0.3178, 0.6326], ["O", 0.9427, 0.7243, 0.7298], ["O", 0.8287, 0.6459, 0.1283], ["Al", 0.8505, 0.2059, 0.7441], ["O", 0.6125, 0.5785, 0.3945], ["O", 0.5874, 0.6219, 0.139], ["O", 0.8333, 0.2882, 0.8834], ["O", 0.8269, 0.3295, 0.6509], ["Ti", 0.2402, 0.0053, 0.9718], ["O", 0.9202, 0.9769, 0.0973], ["O", 0.4134, 0.3608, 0.6956], ["Al", 0.6395, 0.8872, 0.2059], ["O", 0.6025, 0.3225, 0.7914], ["O", 0.8097, 0.4355, 0.4457], ["O", 0.2868, 0.0374, 0.5704], ["O", 0.0105, 0.4497, 0.7873], ["O", 0.0054, 0.3138, 0.4883], ["O", 0.6756, 0.7917, 0.324], ["O", 0.4377, 0.3154, 0.4911], ["Ti", 0.4614, 0.401, 0.856], ["Ti", 0.2991, 0.6687, 0.6426], ["O", 0.8946, 0.8287, 0.2789], ["O", 0.1911, 0.3121, 0.6624], ["O", 0.1472, 0.0739, 0.0818], ["O", 0.9791, 0.8171, 0.4819], ["Al", 0.0009, 0.1032, 0.1242], ["O", 0.6382, 0.2057, 0.5654], ["O", 0.7608, 0.0815, 0.7424], ["O", 0.1649, 0.7111, 0.418], ["Ti", 0.0533, 0.8, 0.3241], ["Ti", 0.4094, 0.9544, 0.5359], ["O", 0.4253, 0.3959, 0.2902], ["O", 0.4666, 0.1656, 0.1807], ["Ti", 0.869, 0.8296, 0.0948], ["O", 0.9847, 0.5146, 0.302], ["Al", 0.9624, 0.1801, 0.4063], ["O", 0.3315, 0.9218, 0.3804], ["O", 0.0516, 0.7008, 0.1734], ["Al", 0.3838, 0.6128, 0.9012], ["O", 0.7388, 0.6613, 0.8979], ["O", 0.7178, 0.8521, 0.081], ["Ti", 0.8072, 0.8195, 0.4204], ["O", 0.2892, 0.159, 0.3503], ["O", 0.221, 0.5226, 0.6652], ["O", 0.141, 0.3376, 0.912], ["O", 0.22, 0.5246, 0.1793], ["O", 0.0122, 0.2281, 0.0332], ["O", 0.2653, 0.2964, 0.1361], ["Al", 0.9536, 0.5714, 0.1674], ["O", 0.7244, 0.82, 0.708], ["O", 0.37, 0.7009, 0.7774], ["O", 0.1517, 0.7403, 0.674], ["O", 0.232, 0.4008, 0.4129], ["O", 0.5011, 0.8264, 0.2105], ["Al", 0.62, 0.1636, 0.1901], ["Ti", 0.6994, 0.5967, 0.0355], ["Ti", 0.4409, 0.2096, 0.3555], ["Ti", 0.2097, 0.0426, 0.4169], ["O", 0.2595, 0.7781, 0.2086], ["O", 0.3103, 0.4745, 0.8729], ["Al", 0.9013, 0.4677, 0.6774], ["Ti", 0.6808, 0.3006, 0.9467], ["O", 0.6823, 0.1898, 0.0572], ["Al", 0.3796, 0.8159, 0.1207], ["O", 0.7984, 0.6856, 0.4878], ["Al", 0.073, 0.2274, 0.6087], ["O", 0.8138, 0.1793, 0.4408], ["O", 0.6173, 0.2375, 0.3359], ["O", 0.4893, 0.3119, 0.9878], ["Al", 0.9615, 0.4498, 0.4309], ["Ti", 0.6866, 0.961, 0.6657], ["O", 0.9499, 0.7891, 0.9549], ["Al", 0.7471, 0.3108, 0.5116], ["O", 0.7331, 0.9591, 0.4993], ["O", 0.2964, 0.1607, 0.9517], ["O", 0.4965, 0.0732, 0.4316], ["O", 0.6177, 0.4285, 0.5447], ["O", 0.5297, 0.9693, 0.646], ["O", 0.4201, 0.6452, 0.3381], ["O", 0.7114, 0.4342, 0.0252], ["Ti", 0.6628, 0.0994, 0.43], ["O", 0.0777, 0.1113, 0.493], ["O", 0.9747, 0.4748, 0.0441], ["O", 0.9935, 0.1828, 0.7243], ["Ti", 0.4848, 0.484, 0.4251], ["Ti", 0.2924, 0.3999, 0.565], ["Al", 0.3898, 0.2336, 0.0667], ["O", 0.7804, 0.5623, 0.6697], ["O", 0.3903, 0.5446, 0.5424], ["O", 0.1523, 0.9035, 0.8771], ["Ti", 0.3096, 0.7551, 0.3754], ["O", 0.9894, 0.1666, 0.2621], ["O", 0.3585, 0.9377, 0.0381], ["O", 0.1409, 0.6546, 0.9398], ["Ti", 0.98, 0.3594, 0.9372]]}, "run_times": ["r²SCAN and HSE06 on the channel's crystal in our DFT code (8 atoms): 40 s on 16 vCPUs (AMD EPYC).", "melt, quench and vibrations of the glass with PET-MAD, 6 runs (110 atoms): 818 to 1,363 s each on 4 vCPUs (Intel Xeon).", "r²SCAN relaxation of the glass in our DFT code, 6 runs (110 atoms): 114 to 442 s each on 16 vCPUs (AMD EPYC, Intel Xeon).", "levels of the glass in our DFT code, once with HSE06 and twice with dielectric-dependent PBE0, 6 runs (110 atoms): 258 to 387 s each on 16 vCPUs (AMD EPYC, Intel Xeon).", "melt and quench of the insulator on the channel with PET-MAD, 10 runs (236 atoms): 1,101 to 1,605 s each on 16 vCPUs (AMD EPYC).", "r²SCAN relaxation of the stack in our DFT code, 10 runs (236 atoms): 175 to 924 s each on 16 vCPUs (AMD EPYC, Intel Xeon)."]}